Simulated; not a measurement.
{"formula": "CsAg2InCl6", "space_group": "R3", "property": "effective masses", "method": {"name": "r²SCAN+rVV10 without spin–orbit coupling or phonons, as the bare bands' conductivity masses, averaged over each edge's carriers at 300 K", "program": "The DFT code and BoltzTraP2 26.3.1", "known_error": "In our tests against HSE06 with spin–orbit coupling, r²SCAN's mean masses were 8% off for the electrons of 12 semiconductors and 13% off for the holes of nine, which were mostly too light."}, "notes": ["A carrier's mass is the harmonic mean over directions.", "The distance to the next band is the least at one k-point, among the states within 0.1 eV of the edge.", "Spin–orbit coupling on its heavy atoms can change the masses markedly.", "Coordinates of k are in the reciprocal axes of the conventional cell.", "The remaining notes are on the crystal's structure and ground state.", "r²SCAN+rVV10 puts Cu's and Ag's filled d levels too high, so such a compound's gap is typically 1 to 2 eV too narrow, and can close."], "values": {"electron_mass_mₑ": 0.43, "electron_masses_by_direction_mₑ": {"in the ab plane": 0.4, "along c": 0.52}, "electron_density_of_states_mass_mₑ": 0.42, "effective_density_of_conduction_states_at_300_K_per_cm3": 6.8e+18, "conduction_bottom_at": "Γ", "distance_to_the_next_conduction_band_eV": 1.63, "hole_mass_mₑ": 2.7, "hole_masses_by_direction_mₑ": {"in the ab plane": 3.8, "along c": 1.7}, "hole_density_of_states_mass_mₑ": 8.6, "effective_density_of_valence_states_at_300_K_per_cm3": 6.3e+20, "valence_top_at": "zone-boundary point k = (0, 0.5, 1)", "distance_to_the_next_valence_band_eV": 0.0}, "structure": {"cell": {"a": 6.921, "c": 19.296}, "sites": [["Cs", "3a", 0, 0, 0], ["Ag", "3a", 0, 0, 0.201], ["Ag", "3a", 0, 0, 0.7336], ["In", "3a", 0, 0, 0.5446], ["Cl", "9b", 0.0176, 0.3168, 0.4719], ["Cl", "9b", 0.135, 0.7924, 0.295]], "relaxed_in": "r²SCAN+rVV10", "starting_structure": "a calculated one from the Alexandria database"}, "ground_state": {"method": "r²SCAN+rVV10", "program": "dft", "energy_above_hull_meV_per_atom": 60, "magnetic_order": "none"}, "run_times": {"this_property": ["r²SCAN+rVV10 single point with band energies, 3 runs (10 atoms, 50 k-points): from 10 s (bands at 1 k-point) to 27 s (bands at 40 k-points) on 4 vCPUs (Intel Xeon), summing to 48 s.", "r²SCAN+rVV10 single point with band energies, 4 runs (10 atoms, 50 k-points): from 15 s (bands at 263 k-points) to 42 s (bands at 320 k-points) on 16 vCPUs (Intel Xeon), summing to 92 s.", "BoltzTraP2, band interpolation and Boltzmann transport (10 atoms, 3 bands, 557 irreducible k-points): 25 s on 4 vCPUs (Intel Xeon).", "Together these used 29 vCPU-minutes."]}}